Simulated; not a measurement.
{"formula": "V2O5", "space_group": "P1", "property": "band gap under pressure", "method": {"name": "r²SCAN+rVV10, from cells of slightly less and more volume with the shape and atoms relaxed, at 0 K", "program": "dft", "known_error": "In our tests of r²SCAN on nine mostly stiff crystals without moments, the gap's dE/d ln V was on average 1.0 eV from the measured one and its dE/dP 7 meV per GPa, though a soft crystal's error per GPa can be many times that."}, "notes": ["Its molecules, chains or layers are only weakly bound to one another, so the modulus, and any slope per GPa, is rough.", "The remaining notes are on the crystal's structure and ground state.", "In our tests on thirteen oxides of pentavalent V, the gap in r²SCAN was from 13% narrower than the measured one to 30% wider, and more often wider."], "caution": "Some of these results are doubtful; see the notes after them.", "structure": {"cell": {"a": 4.767, "b": 4.918, "c": 5.181, "alpha": 97.99, "beta": 113.46, "gamma": 116.41}, "sites": [["V", "1a", 0, 0, 0], ["V", "1a", 0.3587, 0.642, 0.4557], ["O", "1a", 0.0631, 0.3074, 0.4459], ["O", "1a", 0.1478, 0.8188, 0.2514], ["O", "1a", 0.3292, 0.3987, 0.1058], ["O", "1a", 0.5678, 0.9308, 0.852], ["O", "1a", 0.856, 0.7532, 0.651]], "relaxed_in": "r²SCAN+rVV10", "starting_structure": "a calculated one from the Open Quantum Materials Database"}, "values": {"gap_slope_with_pressure_meV_per_GPa": -38.9, "gap_slope_with_log_volume_eV": 0.8, "least_direct_gap_slope_with_log_volume_eV": 2.99, "hydrostatic_bulk_modulus_GPa": 20.5}, "measured": ["Measured on V2O5 (Pmmn): bulk modulus 50 GPa."], "ground_state": {"method": "r²SCAN+rVV10", "program": "dft", "energy_above_hull_meV_per_atom": 105, "band_gap_eV": 2.66, "magnetic_order": "none"}, "notes_on_the_results": {"notes": ["With 2% less and more volume (steps of 0.02 in ln V), and the shape and atoms relaxed, the pressure changes by +0.43 and −0.40 GPa, which is a bulk modulus of 20.5 GPa. Each 1% of volume changes a by 0.51%, b by 0.19% and c by 0.46%, and the angles too.", "The r²SCAN+rVV10 gap changes by −19 meV when squeezed and by +13 meV when stretched, so dE/d ln V is 0.80 eV and dE/dP is −38.9 meV per GPa.", "The least direct gap changes by −63 meV when squeezed and by +56 meV when stretched, so its dE/d ln V is 2.99 eV and its dE/dP is −145.5 meV per GPa.", "A slope of under 1 eV in the volume is within the method's error, so even its sign is unsure.", "The remaining notes are on the crystal's structure and ground state.", "The crystal lies 105 meV per atom above another structure of this formula, one from our own calculations in space group P4/n.", "Another structure of this formula, a measured one (COD 2020756) in space group Pmmn, lies 92 meV per atom below the crystal."]}, "run_times": {"this_property": ["r²SCAN+rVV10 relaxation in a fixed cell, 11 runs (7 atoms, 448 k-points): from 10 s (1 step) to 55 s (6 steps) on 16 vCPUs, summing to 3.9 min.", "r²SCAN+rVV10 single point with band energies, 3 runs (7 atoms, 120 k-points): from 14 s (bands at 112 k-points) to 16 s (bands at 155 k-points) on 4 vCPUs, summing to 44 s.", "Together these used 65 vCPU-minutes."]}}